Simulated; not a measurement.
{"title": "Selective deposition: MoCl₅ [molybdenum pentachloride] on a layer of the inhibitor SiPh(OMe)₃ [trimethoxy(phenyl)silane] on amorphous SiO₂ with 4.1 OH per nm²", "layer": {"each_molecule_binds_by": "SiPh(OMe)₃ + H* → SiC₈H₁₁O₂* + CH₄O", "molecules_in_the_full_cell": 3, "molecules_per_nm2": 2.1, "note": "The layer is taken as given here, whether or not it would form and last at a process's temperature."}, "notation": "A star marks what is bound to the surface, and an inhibitor's group is written as its formula in square brackets.", "series": [{"series": "Selective deposition: MoCl₅ [molybdenum pentachloride] on a layer of SiPh(OMe)₃ [trimethoxy(phenyl)silane] on each surface", "what_changes": "the surface"}, {"series": "Selective deposition: each precursor on a layer of SiPh(OMe)₃ [trimethoxy(phenyl)silane] on amorphous SiO₂ with 4.1 OH per nm²", "what_changes": "the precursor"}, {"series": "Selective deposition: MoCl₅ [molybdenum pentachloride] on a layer of each inhibitor on amorphous SiO₂ with 4.1 OH per nm²", "what_changes": "the inhibitor"}], "method": {"slab": "The slab was cut from a glass that the learned potential PET-MAD-S 1.6 quenched from the melt, and that r²SCAN+rVV10 relaxed to zero stress. Its lower part is held, and the cut bonds there are capped with H or OH. That potential chose which silanols to condense, and annealed the top, and r²SCAN+rVV10 then chose among several forms. Learned potentials proposed the layer's packing. For this record DFT relaxed all but the 34 held atoms of the slab's 164 (Si₃₂C₂₄H₄₂O₆₆), in a periodic cell of 12.05 by 12.04 Å at 91° (1.45 nm²) that is 32.5 Å high. Those atoms and that height are the full layer's.", "dft": "Plane-wave PAW DFT, with a cutoff of 540 eV (around which the plane waves fade out), the Γ point alone, Gaussian smearing of 0.01 eV and a dipole correction. Each gas is one molecule in a box, at the same cutoff. Structures were converged on r²SCAN+rVV10's own forces, to 0.05 eV/Å, or at worst 0.1, unless a doubt says otherwise, by our optimiser, in which a learned potential only chooses the next point. Each energy is then a single point with a search for lower electronic states, magnetic ones included. The values in HSE06-D3(BJ), optB88-vdW and rev-vdW-DF2 are such single points on r²SCAN+rVV10's structures, and not those methods' own minima or saddles.", "search": "The structures were proposed by the potential PET-MAD (PET-MAD-S 1.6, learned from r²SCAN without spin), with D3(BJ) added. For binding, the whole precursor was dropped on the layer from up to 32 starts, and the lowest were briefly annealed with the layer. A reaction's own start counts as bound too, unless the potential's way in to it has a hump that would hinder it. A lower start behind such a hump is noted, or listed as a reaction if it binds by over 1.8 eV. Each search's energies count from the lowest, in DFT, of a few forms of the layer alone, among them any lower one that it had itself made. These reactions were searched, unless a note says otherwise: the sort that is fastest on the clean face and up to two others, at the roomiest places that the layer leaves, and the likeliest of a few sorts of attack on the inhibitor. For each, the precursor was lowered into the layer from up to 32 starts, held with its bonds half made, and annealed. The lowest structures were climbed to saddles, or scanned along those bonds. Where the top was low, the precursor was also drawn back out by stages, to look for a higher point on its way in. DFT then converged the best path's top and its products, but didn't follow the path between them. A saddle has a negative curvature in DFT along the reacting bonds, and may have soft unstable motions besides. Where none was reached, the top is a structure that springs held, without the springs' energy, which can lie above or below the true saddle. Where the way in has a top too, the values are for the one whose free energy at 500 K is estimated to be higher, and each rate takes whichever is higher by its own method and temperature. A second learned potential also annealed some of the best structures, and its structure is used where DFT found that clearly lower. A lower pose or path, or another reaction altogether, may exist.", "states": "All of these are r²SCAN+rVV10's, unless a key names another method. An atom's number is its place in the cell, and a bonded neighbour is any atom within about 1.3 times the sum of the covalent radii, which at a saddle can be a mere contact. Energies count from the surface before the step, with any arriving gas far away. Atoms' moments are Hirshfeld's. A slab's gap and edges are those of the whole thin slab at its k-points, surface states and underside included, so they aren't the material's own. The dipole is the whole cell's, and is positive where its positive end is on top. The room above a site is the mean distance to the inhibitors' nearest heavy atom from points 1.5, 3 and 4.5 Å above it, each counted up to 6 Å. Positions are those of the precursor and the atoms that hold it, with the vacuum along +z.", "rates": "Rates are by transition-state theory, from each named method's energies on r²SCAN+rVV10's structures, with a value for each temperature. The spread is the range of the methods' logarithms. rev-vdW-DF2 and optB88-vdW are close kin, so their agreement shows little. Gases are ideal, with their translation, rigid rotation, symmetry number and spin. Calculated vibrations are r²SCAN+rVV10's harmonic ones, of the whole molecule and of the surface's light atoms that it engages. A small imaginary one counts as real, and any under 50 cm⁻¹ is raised to that. Vibrations from the clean face are r²SCAN+rVV10's harmonic ones for the same sort of state without the inhibitor, so they leave out any entropy that crowding takes. Estimated vibrations come from a rule of ours, which turns a gas's rigid motions into soft vibrations and is fitted to calculated ones, so their prefactors are only typical ones. On 919 calculated states, most of them outside that fit, it misses the free energy's thermal part by 12% on average (about 13-fold in a rate at 280 °C), and by far more with bulky ligands, so it's shifted to match a like calculated state where there is one. Every site is taken to cover 0.2 nm², to match the calculated one, to ignore its neighbours and to trap each molecule that strikes it while it's empty. Desorption follows from that by detailed balance. “At once” marks a constant over kT/h, about 10¹³ s⁻¹, where this theory fails and no spread is given. A reaction's rate is how fast an unreacted site is converted for good, if that were its only reaction. A product can fall back until its by-product leaves, or until a further step uses it up, which is assumed to take a second. Only the time that a site spends unreacted is counted, so a rate can exceed that step's. The rate includes the wait for a molecule, so it can't exceed the collisions, and methods that all reach that limit may still differ on the barrier. Tunnelling, other conformers and a weakly bound molecule's free gliding are left out, so the spread isn't the whole error. These are single steps on an ideal face, and not rates of growth."}, "known_errors": ["This method's transition states missed our check against measurements: r²SCAN+rVV10 put 18 of 19, mostly of small molecules on silicon and metals, lower against the gas than experiments do, and was off by 0.38 eV on average (76% of their mean size, or 3.7 decades in a rate at 250 °C), and rev-vdW-DF2 by 0.30 eV (59%). A second check judged r²SCAN+rVV10's mean errors by pass marks that we fixed beforehand. Its measurements are mostly of small molecules, and its desorptions mostly of weakly bound ones, near 200 K. The 55 free-energy barriers to desorption from metals were 22% off, mostly too high, which passes, but is no better than guessing one value for all (rev-vdW-DF2 was 30% off, mostly too low, and misses). Without Au and Ag r²SCAN+rVV10's error is 32%, which would miss. The 31 on bare oxides and graphite were 18% off, which passes (rev-vdW-DF2 was 29% off, and misses). The 20 prefactors of desorption were 1.5 decades off, mostly too high, which only just passes, but is no better than guessing one value for all. The 16 free-energy barriers to a first reaction on metals were 26% off, mostly too low, which misses (rev-vdW-DF2 was 26% off, mostly too low, and misses). The 14 free-energy barriers to a layer's decomposition on metals were 51% off, mostly too high, which misses, and is no better than guessing one value for all (rev-vdW-DF2 was 50% off, and misses). The worst was four times too high, in a perfect layer that left its fragments no free site, and 3 more layers gave no value. The 10 chances that a precursor reacts at a collision were 4.2 decades off, too high in 8, which misses, and is no better than guessing one value for all (rev-vdW-DF2 was 4.0 decades off, too high in 8, and misses). About half of those references are our estimates from the dose that saturates a face, whereas the calculation is for its best site. The 12 chances that H₂ or CH₄ reacts at a collision with a metal were 1.6 decades off, too high in 12, which passes (rev-vdW-DF2 was 1.0 decades off, too high in 10, and passes). The 43 full layers' densities were 27% off, which misses. On metals the outcome was right for 42 of 43 molecules that react on heating, and 18 of 27 that leave whole, which misses. Another 5 of its slowest cases hadn't ended. No rate was checked for a precursor of Mo, Ru or Hf, on a native oxide, or for any precursor on a layer.", "The layer is one packing in a small periodic cell, on an ideal slab, and a missing molecule repeats in every cell. A real layer has a range of gaps, and boundaries and dirt, and can spread aside to make room. A co-reactant can also change it, as by hydrolysing a silane's remaining ligands. So these numbers don't say whether a real film grows. No barrier in a layer has been checked against a measurement.", "Forty cases on layers were searched again, from another seed and with twice the effort. In r²SCAN+rVV10, 76 bound states moved by 0.06 eV on average (5% of the binding), and three were lower by 0.2 to 0.9 eV. 126 reactions' tops moved by 0.15 eV (13% of their mean distance from the gas's level): 12 were lower by 0.2 to 1.3 eV, and 14 higher by 0.2 to 1.0. So the fastest rate at 250 °C moved over a hundredfold on 17 of 75 faces. Both searches share their potentials and their rules for sites, and can miss the same path.", "Outside the rates, energies are electronic ones, extrapolated to no smearing, with no zero-point, thermal or entropy terms and no spin–orbit coupling. They hold for this slab and coverage, and the slab's size wasn't varied for this case.", "These are calculated steps on ideal slabs, and no forecast of whether or where a film grows, even where the methods agree. A rule that we built on such steps called 22 of 50 published cases of selective deposition rightly (44%), where always saying “no selectivity” gets 25.", "The SiO₂ slab isn't in its lowest form. The values here count from the slab as it was prepared, unless they say otherwise."], "doubts": ["This is one patch of 1.5 nm² of one glass, whose sites differ from each other and from other patches'. It has strained small rings, and hollows about 5 Å deep."], "on_the_full_layer": {"the_layer_alone": {"room_above_the_roomiest_site_Å": 2.7, "gap_eV": {"r²SCAN+rVV10": 4.88, "HSE06-D3(BJ)": 5.66}, "band_edges_from_the_vacuum_eV": {"r²SCAN+rVV10": {"highest_filled": -6.25, "lowest_empty": -1.37}, "HSE06-D3(BJ)": {"highest_filled": -6.68, "lowest_empty": -1.02}}, "dipole_e_Å": 0.13}, "binding": {"value": {"quantity": "adsorption energy of the whole precursor, which is negative where it binds", "eV": {"r²SCAN+rVV10": -0.68, "HSE06-D3(BJ)": -0.81, "optB88-vdW": -0.86, "rev-vdW-DF2": -0.57}, "agreement": "The slab's 4 methods with dispersion agree on the sign, and span 0.29 eV, or 43% of r²SCAN+rVV10's value."}, "held_by": "no bond or hydrogen bond, going by distances", "shortest_distances_Å": {"its Cl to an inhibitor's H": 2.7}, "height_of_its_Mo_above_the_undisturbed_layer's_highest_heavy_atom_Å": -0.6, "bader_charge_of_the_bound_molecule_e": -0.03}, "reactions": [{"sort": "exchange of its Cl with the face's O–H", "equation": "O–H* + MoCl₅ → O–MoCl₄* + HCl", "outcome": "DFT converged a saddle. On the way in between the inhibitors, the potential found no hump that lay above both its own top of the reaction and a level 1.1 eV under the gas.", "doubts": ["Some of these results are doubtful; see the notes after them."], "values": [{"quantity": "energy of the saddle, from the layer and the gas apart", "eV": {"r²SCAN+rVV10": 0.1, "HSE06-D3(BJ)": 0.14, "optB88-vdW": 0.03, "rev-vdW-DF2": 0.34}, "agreement": "The slab's 4 methods with dispersion agree on the sign, and span 0.31 eV, or 310% of r²SCAN+rVV10's value."}, {"quantity": "barrier, from the bound precursor to the saddle", "eV": {"r²SCAN+rVV10": 0.78, "HSE06-D3(BJ)": 0.95, "optB88-vdW": 0.89, "rev-vdW-DF2": 0.91}, "agreement": "The slab's 4 methods with dispersion span 0.17 eV, or 22% of r²SCAN+rVV10's value."}, {"quantity": "that top less the same reaction's on the clean face, each from its own reactants apart, in its own cell and at its own best site, which needn't be the same one", "eV": {"r²SCAN+rVV10": 0.52, "HSE06-D3(BJ)": 0.65, "optB88-vdW": 0.65, "rev-vdW-DF2": 0.65}, "agreement": "The slab's 4 methods with dispersion agree on the sign, and span 0.13 eV, or 25% of r²SCAN+rVV10's value."}, {"quantity": "reaction energy with its last product in the gas, from the layer and the gas apart", "eV": {"r²SCAN+rVV10": 0.39, "HSE06-D3(BJ)": 0.29, "optB88-vdW": 0.3, "rev-vdW-DF2": 0.53}, "agreement": "The slab's 4 methods with dispersion agree on the sign, and span 0.24 eV, or 62% of r²SCAN+rVV10's value."}], "states": [{"state": "the reaction's top", "energy_eV": 0.1, "lengths_Å": {"H95–Cl167": 1.33, "Mo165–O96": 1.88, "O94–H95": 1.97, "H97–O94": 0.96, "Mo165–Cl167": 2.74, "O96–H97": 1.88}, "height_of_its_Mo_above_the_undisturbed_layer's_highest_heavy_atom_Å": -2.7, "bonded_neighbours_Å": {"O94": "H97 0.96, Si72 1.61", "H95": "Cl167 1.33", "O96": "Si74 1.64, Mo165 1.88", "H97": "O94 0.96", "Mo165": "O96 1.88, Cl168 2.24, Cl170 2.29, Cl169 2.30, Cl166 2.33, Cl167 2.74", "Cl167": "H95 1.33, Mo165 2.74"}, "bader_charges_e": {"O94": -1.47, "H95": 0.43, "O96": -1.33, "H97": 0.64, "Mo165": 2.22, "Cl167": -0.37}, "moments_muB": {"cell": 1.0, "Mo165": 0.78}, "gap_eV": {"r²SCAN+rVV10": 0.73, "HSE06-D3(BJ)": 1.82}, "dipole_e_Å": -0.07}, {"state": "the surface without what leaves", "energy_eV": 0.39, "lengths_Å": {"Mo165–O96": 1.83, "H97–O94": 0.97, "O96–H97": 2.44}, "height_of_its_Mo_above_the_undisturbed_layer's_highest_heavy_atom_Å": -3.0, "bonded_neighbours_Å": {"O94": "H97 0.97, Si72 1.61", "O96": "Si74 1.67, Mo165 1.83", "H97": "O94 0.97", "Mo165": "O96 1.83, Cl168 2.23, Cl170 2.26, Cl169 2.30, Cl166 2.32"}, "bader_charges_e": {"O94": -1.46, "O96": -1.25, "H97": 0.63, "Mo165": 2.2}, "moments_muB": {"cell": 1.0, "Mo165": 0.77}, "gap_eV": {"r²SCAN+rVV10": 0.85, "HSE06-D3(BJ)": 1.92}, "dipole_e_Å": 0.05}], "positions_Å": {"the reaction's top": "Si72 8.30 6.35 14.76; Si74 7.31 1.81 14.79; O94 8.11 4.96 15.54; H95 8.49 4.77 17.46; O96 6.97 2.68 16.13; H97 7.34 4.39 15.45; Mo165 6.64 2.28 17.94; Cl166 5.35 4.21 18.14; Cl167 8.98 3.70 18.09; Cl168 4.75 1.09 17.75; Cl169 7.91 0.38 17.73; Cl170 6.96 2.25 20.21"}, "notes_on_the_results": {"doubts": ["Its saddle wasn't followed down to the reactants and the products.", "In the learned potential its products didn't keep the equation's bonds while they lay together on the surface, so only their energy apart is given."]}}, {"sort": "an attack across the Si–O bond that anchors the inhibitor", "equation": "O–[C₈H₁₁O₂Si]* + MoCl₅ → O–MoCl₄* + [C₈H₁₁O₂Si]Cl", "outcome": "DFT converged a saddle. On the way in between the inhibitors, the potential found no hump that lay above both its own top of the reaction and a level 1.1 eV under the gas.", "doubts": ["Some of these results are doubtful; see the notes after them."], "values": [{"quantity": "energy of the saddle, from the layer and the gas apart", "eV": {"r²SCAN+rVV10": 1.41, "HSE06-D3(BJ)": 1.5, "optB88-vdW": 1.33, "rev-vdW-DF2": 1.58}, "agreement": "The slab's 4 methods with dispersion agree on the sign, and span 0.25 eV, or 18% of r²SCAN+rVV10's value."}, {"quantity": "barrier, from the bound precursor to the saddle", "eV": {"r²SCAN+rVV10": 2.09, "HSE06-D3(BJ)": 2.31, "optB88-vdW": 2.19, "rev-vdW-DF2": 2.15}, "agreement": "The slab's 4 methods with dispersion span 0.22 eV, or 11% of r²SCAN+rVV10's value."}, {"quantity": "reaction energy with all the products on the surface, from the layer and the gas apart", "eV": {"r²SCAN+rVV10": -0.48, "HSE06-D3(BJ)": -0.54, "optB88-vdW": -0.51, "rev-vdW-DF2": -0.26}, "agreement": "The slab's 4 methods with dispersion agree on the sign, and span 0.28 eV, or 58% of r²SCAN+rVV10's value."}, {"quantity": "reaction energy with its last product in the gas, from the layer and the gas apart", "eV": {"r²SCAN+rVV10": 0.41, "HSE06-D3(BJ)": 0.25, "optB88-vdW": 0.54, "rev-vdW-DF2": 0.4}, "agreement": "The slab's 4 methods with dispersion agree on the sign, and span 0.29 eV, or 71% of r²SCAN+rVV10's value."}], "notes": ["HSE06-D3(BJ)'s values are less sure, since the program warned of the reaction's top (dispersion reference change)."], "states": [{"state": "the reaction's top", "energy_eV": 1.41, "lengths_Å": {"Si121–Cl166": 2.43, "Mo165–O98": 2.04, "Si121–O98": 2.18, "Mo165–Cl166": 2.42}, "height_of_its_Mo_above_the_undisturbed_layer's_highest_heavy_atom_Å": -3.8, "bonded_neighbours_Å": {"O98": "Si79 1.67, Si121 2.18, Mo165 2.04", "Si121": "O139 1.63, O134 1.64, O98 2.18, C127 1.88, Cl166 2.43", "Mo165": "O98 2.04, Cl170 2.23, Cl169 2.25, Cl167 2.26, Cl168 2.39, Cl166 2.42", "Cl166": "Mo165 2.42, Si121 2.43"}, "bader_charges_e": {"O98": -1.46, "Si121": 3.06, "Mo165": 2.19, "Cl166": -0.59}, "moments_muB": {"cell": 1.0, "Mo165": 0.79}, "gap_eV": {"r²SCAN+rVV10": 0.56, "HSE06-D3(BJ)": 1.59}, "dipole_e_Å": 0.27}, {"state": "the products on the surface", "energy_eV": -0.48, "lengths_Å": {"Si121–Cl166": 2.04, "Mo165–O98": 1.83, "Si121–O98": 3.98, "Mo165–Cl166": 4.32}, "height_of_its_Mo_above_the_undisturbed_layer's_highest_heavy_atom_Å": -3.4, "bonded_neighbours_Å": {"O98": "Si79 1.65, Mo165 1.83", "Si121": "O134 1.63, O139 1.68, C127 1.84, Cl166 2.04", "Mo165": "O98 1.83, O139 2.40, Cl167 2.26, Cl169 2.29, Cl168 2.31, Cl170 2.34", "Cl166": "Si121 2.04"}, "bader_charges_e": {"O98": -1.27, "Si121": 3.15, "Mo165": 2.28, "Cl166": -0.78}, "moments_muB": {"cell": 1.0, "Mo165": 0.78}, "gap_eV": {"r²SCAN+rVV10": 0.9, "HSE06-D3(BJ)": 2.04}, "dipole_e_Å": 0.28}, {"state": "the surface without what leaves", "energy_eV": 0.41, "lengths_Å": {"Mo165–O98": 1.8}, "height_of_its_Mo_above_the_undisturbed_layer's_highest_heavy_atom_Å": -3.2, "bonded_neighbours_Å": {"O98": "Si79 1.66, Mo165 1.80", "Mo165": "O98 1.80, Cl169 2.23, Cl170 2.25, Cl167 2.32, Cl168 2.33"}, "bader_charges_e": {"O98": -1.25, "Mo165": 2.22}, "moments_muB": {"cell": 1.0, "Mo165": 0.77}, "gap_eV": {"r²SCAN+rVV10": 0.83, "HSE06-D3(BJ)": 1.87}, "dipole_e_Å": -0.32}], "notes_on_the_results": {"doubts": ["Its saddle wasn't followed down to the reactants and the products."]}}], "not_searched": ["The clean face's reaction MoCl₅ → MoCl₄* + Cl* wasn't searched here."], "rates": {"celsius": [250, 400, 550], "gas_pressure_Pa": 10, "log10_collisions_with_a_site_per_second": [4.1, 4.1, 4.0], "the_whole_molecule": {"vibrations": "estimated", "entropy_of_adsorption_J_per_mol_K_at_400_C_and_1_bar": -166, "desorption": {"log10_prefactor_per_second_at_400_C": 16.5, "arrhenius_activation_energy_eV_at_400_C": {"r²SCAN+rVV10": 0.53, "optB88-vdW": 0.72, "HSE06-D3(BJ)": 0.66}, "log10_rate_constant_per_second": {"r²SCAN+rVV10": [11.4, 12.6, "at once"], "rev-vdW-DF2": [12.4, "at once", "at once"], "optB88-vdW": [9.6, 11.2, 12.1], "HSE06-D3(BJ)": [10.1, 11.6, 12.5], "spread": [2.8, null, null]}}, "log10_share_of_sites_taken_if_it_did_not_react": {"r²SCAN+rVV10": [-7.2, -8.5, -9.2], "rev-vdW-DF2": [-8.2, -9.2, -9.9], "optB88-vdW": [-5.5, -7.1, -8.1], "HSE06-D3(BJ)": [-6.0, -7.5, -8.4], "spread": [2.7, 2.1, 1.8]}}, "reactions": [{"equation": "O–H* + MoCl₅ → O–MoCl₄* + HCl", "vibrations": "calculated and from the clean face and estimated", "over_its_transition_state_from_the_bound_molecule": {"log10_prefactor_per_second_at_400_C": 11.8, "arrhenius_activation_energy_eV_at_400_C": {"r²SCAN+rVV10": 0.7, "rev-vdW-DF2": 0.83, "optB88-vdW": 0.81, "HSE06-D3(BJ)": 0.87}, "log10_rate_constant_per_second": {"r²SCAN+rVV10": [5.0, 6.5, 7.5], "rev-vdW-DF2": [3.8, 5.5, 6.7], "optB88-vdW": [4.0, 5.7, 6.8], "HSE06-D3(BJ)": [3.4, 5.3, 6.5], "spread": [1.6, 1.2, 1.0]}}, "log10_chance_that_a_colliding_molecule_reacts_before_it_leaves": {"r²SCAN+rVV10": [-6.4, -6.0, -5.8], "rev-vdW-DF2": [-8.6, -7.8, -7.2], "optB88-vdW": [-5.6, -5.5, -5.3], "HSE06-D3(BJ)": [-6.7, -6.3, -6.0], "spread": [3.0, 2.3, 1.9]}, "log10_rate_per_site_per_second_if_it_were_the_only_reaction": {"r²SCAN+rVV10": [-2.2, -2.0, -1.7], "rev-vdW-DF2": [-4.5, -3.7, -3.2], "optB88-vdW": [-1.5, -1.4, -1.3], "HSE06-D3(BJ)": [-2.6, -2.2, -2.0], "spread": [3.0, 2.3, 1.9]}}, {"equation": "O–[C₈H₁₁O₂Si]* + MoCl₅ → O–MoCl₄* + [C₈H₁₁O₂Si]Cl, where the inhibitor's group is in square brackets", "vibrations": "estimated", "over_its_transition_state_from_the_bound_molecule": {"log10_prefactor_per_second_at_400_C": 11.8, "log10_rate_constant_per_second": {"r²SCAN+rVV10": [-8.1, -3.7, -0.8], "rev-vdW-DF2": [-8.7, -4.1, -1.2], "optB88-vdW": [-9.1, -4.4, -1.5], "HSE06-D3(BJ)": [-10.2, -5.3, -2.2], "spread": [2.1, 1.6, 1.4]}}, "log10_rate_per_site_per_second_if_it_were_the_only_reaction": {"r²SCAN+rVV10": [-15.3, -12.1, -10.1], "rev-vdW-DF2": [-16.9, -13.4, -11.1], "optB88-vdW": [-14.5, -11.5, -9.6], "HSE06-D3(BJ)": [-16.2, -12.8, -10.6], "spread": [2.4, 1.9, 1.5]}}]}}, "on_the_layer_with_one_molecule_missing": {"the_layer_alone": {"room_above_the_roomiest_site_Å": 4.5, "gap_eV": {"r²SCAN+rVV10": 4.47, "HSE06-D3(BJ)": 5.21}, "band_edges_from_the_vacuum_eV": {"r²SCAN+rVV10": {"highest_filled": -6.07, "lowest_empty": -1.6}, "HSE06-D3(BJ)": {"highest_filled": -6.48, "lowest_empty": -1.27}}, "dipole_e_Å": 0.29}, "binding": {"value": {"quantity": "adsorption energy of the whole precursor, which is negative where it binds", "eV": {"r²SCAN+rVV10": -1.19, "HSE06-D3(BJ)": -1.34, "optB88-vdW": -1.34, "rev-vdW-DF2": -1.0}, "agreement": "The slab's 4 methods with dispersion agree on the sign, and span 0.34 eV, or 29% of r²SCAN+rVV10's value."}, "held_by": "bonding of its Mo to the face's O", "shortest_distances_Å": {"its Mo to the face's O": 2.26}, "height_of_its_Mo_above_the_undisturbed_layer's_highest_heavy_atom_Å": -2.8, "bader_charge_of_the_bound_molecule_e": -0.1, "notes_on_the_results": {"doubts": ["The search met a form of the layer that lies 0.41 eV below the one that it was given, and its energies count from that."]}}, "reactions": [{"sort": "exchange of its Cl with the face's O–H", "equation": "O–H* + MoCl₅ → O–MoCl₄* + HCl", "outcome": "DFT converged a saddle, which in the learned potential leads from the whole precursor to the products. On the way in between the inhibitors, the potential found no hump that lay above both its own top of the reaction and a level 1.1 eV under the gas.", "values": [{"quantity": "energy of the saddle, from the layer and the gas apart", "eV": {"r²SCAN+rVV10": 0.04, "HSE06-D3(BJ)": -0.03, "optB88-vdW": -0.15, "rev-vdW-DF2": 0.17}, "agreement": "The slab's 4 methods with dispersion disagree on the sign, and span 0.32 eV, about a value near zero."}, {"quantity": "barrier, from the bound precursor to the saddle", "eV": {"r²SCAN+rVV10": 1.22, "HSE06-D3(BJ)": 1.3, "optB88-vdW": 1.19, "rev-vdW-DF2": 1.17}, "agreement": "The slab's 4 methods with dispersion span 0.13 eV, or 11% of r²SCAN+rVV10's value."}, {"quantity": "that top less the same reaction's on the clean face, each from its own reactants apart, in its own cell and at its own best site, which needn't be the same one", "eV": {"r²SCAN+rVV10": 0.45, "HSE06-D3(BJ)": 0.48, "optB88-vdW": 0.47, "rev-vdW-DF2": 0.48}, "agreement": "The slab's 4 methods with dispersion agree on the sign, and span 0.03 eV, or 7% of r²SCAN+rVV10's value."}, {"quantity": "reaction energy with all the products on the surface, from the layer and the gas apart", "eV": {"r²SCAN+rVV10": -0.77, "HSE06-D3(BJ)": -1.02, "optB88-vdW": -0.99, "rev-vdW-DF2": -0.65}, "agreement": "The slab's 4 methods with dispersion agree on the sign, and span 0.37 eV, or 48% of r²SCAN+rVV10's value."}, {"quantity": "reaction energy with its last product in the gas, from the layer and the gas apart", "eV": {"r²SCAN+rVV10": -0.43, "HSE06-D3(BJ)": -0.66, "optB88-vdW": -0.6, "rev-vdW-DF2": -0.33}, "agreement": "The slab's 4 methods with dispersion agree on the sign, and span 0.33 eV, or 77% of r²SCAN+rVV10's value."}], "states": [{"state": "the reaction's top", "energy_eV": 0.04, "lengths_Å": {"H93–Cl145": 1.46, "Mo144–O92": 1.97, "O92–H93": 1.33, "Mo144–Cl145": 2.66}, "height_of_its_Mo_above_the_undisturbed_layer's_highest_heavy_atom_Å": -2.9, "bonded_neighbours_Å": {"O92": "Si71 1.68, Mo144 1.97", "H93": "Cl145 1.46", "Mo144": "O92 1.97, Cl149 2.24, Cl148 2.27, Cl146 2.30, Cl147 2.33, Cl145 2.66", "Cl145": "H93 1.46, Mo144 2.66"}, "bader_charges_e": {"O92": -1.33, "H93": 0.5, "Mo144": 2.19, "Cl145": -0.48}, "moments_muB": {"cell": 1.0, "Mo144": 0.8}, "gap_eV": {"r²SCAN+rVV10": 0.58, "HSE06-D3(BJ)": 1.46}, "dipole_e_Å": 0.01}, {"state": "the products on the surface", "energy_eV": -0.77, "lengths_Å": {"H93–Cl145": 1.3, "Mo144–O92": 1.79, "O92–H93": 4.65, "Mo144–Cl145": 4.94}, "height_of_its_Mo_above_the_undisturbed_layer's_highest_heavy_atom_Å": -3.1, "bonded_neighbours_Å": {"O92": "Si71 1.68, Mo144 1.79", "H93": "Cl145 1.30", "Mo144": "O92 1.79, Cl147 2.25, Cl146 2.27, Cl149 2.30, Cl148 2.36", "Cl145": "H93 1.30"}, "bader_charges_e": {"O92": -1.22, "H93": 0.34, "Mo144": 2.24, "Cl145": -0.37}, "moments_muB": {"cell": 1.0, "Mo144": 0.79}, "gap_eV": {"r²SCAN+rVV10": 1.04, "HSE06-D3(BJ)": 2.13}, "dipole_e_Å": -0.23}, {"state": "the surface without what leaves", "energy_eV": -0.43, "lengths_Å": {"Mo144–O92": 1.8}, "height_of_its_Mo_above_the_undisturbed_layer's_highest_heavy_atom_Å": -3.1, "bonded_neighbours_Å": {"O92": "Si71 1.67, Mo144 1.80", "Mo144": "O92 1.80, Cl147 2.26, Cl146 2.28, Cl149 2.32, Cl148 2.33"}, "bader_charges_e": {"O92": -1.24, "Mo144": 2.24}, "moments_muB": {"cell": 1.0, "Mo144": 0.79}, "gap_eV": {"r²SCAN+rVV10": 1.02, "HSE06-D3(BJ)": 2.22}, "dipole_e_Å": -0.09}], "positions_Å": {"the reaction's top": "Si71 10.17 0.65 14.45; O92 10.95 0.67 15.94; H93 12.23 0.29 16.06; Mo144 10.63 -0.22 17.67; Cl145 13.15 -0.49 16.87; Cl146 11.30 1.55 18.97; Cl147 9.92 -2.14 16.57; Cl148 11.26 -1.60 19.36; Cl149 8.49 0.36 18.02"}, "notes_on_the_results": {"doubts": ["The search met a form of the layer that lies 0.41 eV below the one that it was given, and its energies count from that."]}}, {"sort": "an attack across the Si–O bond that anchors the inhibitor", "equation": "O–[C₈H₁₁O₂Si]* + MoCl₅ → O–MoCl₄* + [C₈H₁₁O₂Si]Cl", "outcome": "DFT converged a saddle, which in the learned potential leads from the whole precursor to the products. On the way in between the inhibitors, the potential found no hump that lay above both its own top of the reaction and a level 1.1 eV under the gas.", "values": [{"quantity": "energy of the saddle, from the layer and the gas apart", "eV": {"r²SCAN+rVV10": 1.31, "HSE06-D3(BJ)": 1.32, "optB88-vdW": 1.08, "rev-vdW-DF2": 1.37}, "agreement": "The slab's 4 methods with dispersion agree on the sign, and span 0.29 eV, or 22% of r²SCAN+rVV10's value."}, {"quantity": "barrier, from the bound precursor to the saddle", "eV": {"r²SCAN+rVV10": 2.49, "HSE06-D3(BJ)": 2.66, "optB88-vdW": 2.42, "rev-vdW-DF2": 2.36}, "agreement": "The slab's 4 methods with dispersion span 0.30 eV, or 12% of r²SCAN+rVV10's value."}, {"quantity": "reaction energy with all the products on the surface, from the layer and the gas apart", "eV": {"r²SCAN+rVV10": 0.04, "HSE06-D3(BJ)": -0.15, "optB88-vdW": -0.12, "rev-vdW-DF2": 0.11}, "agreement": "The slab's 4 methods with dispersion disagree on the sign, and span 0.26 eV, about a value near zero."}, {"quantity": "reaction energy with its last product in the gas, from the layer and the gas apart", "eV": {"r²SCAN+rVV10": 0.44, "HSE06-D3(BJ)": 0.28, "optB88-vdW": 0.52, "rev-vdW-DF2": 0.41}, "agreement": "The slab's 4 methods with dispersion agree on the sign, and span 0.24 eV, or 55% of r²SCAN+rVV10's value."}], "states": [{"state": "the reaction's top", "energy_eV": 1.31, "lengths_Å": {"Si122–Cl145": 2.26, "Mo144–O99": 2.11, "Si122–O99": 2.05, "Mo144–Cl145": 2.49}, "height_of_its_Mo_above_the_undisturbed_layer's_highest_heavy_atom_Å": -2.3, "bonded_neighbours_Å": {"O99": "Si79 1.68, Si122 2.05, Mo144 2.11", "Si122": "O140 1.64, O135 1.66, O99 2.05, C128 1.91, Cl145 2.26", "Mo144": "O99 2.11, Cl148 2.25, Cl146 2.27, Cl147 2.28, Cl149 2.29, Cl145 2.49", "Cl145": "Si122 2.26, Mo144 2.49"}, "bader_charges_e": {"O99": -1.49, "Si122": 3.12, "Mo144": 2.17, "Cl145": -0.67}, "moments_muB": {"cell": 1.0, "Mo144": 0.82}, "gap_eV": {"r²SCAN+rVV10": 0.65, "HSE06-D3(BJ)": 1.33}, "dipole_e_Å": -0.06}, {"state": "the products on the surface", "energy_eV": 0.04, "lengths_Å": {"Si122–Cl145": 2.06, "Mo144–O99": 1.81, "Si122–O99": 4.06, "Mo144–Cl145": 3.73}, "height_of_its_Mo_above_the_undisturbed_layer's_highest_heavy_atom_Å": -2.5, "bonded_neighbours_Å": {"O99": "Si79 1.68, Mo144 1.81", "Si122": "O140 1.62, O135 1.64, C128 1.84, Cl145 2.06", "Mo144": "O99 1.81, Cl148 2.24, Cl149 2.27, Cl147 2.32, Cl146 2.33", "Cl145": "Si122 2.06"}, "bader_charges_e": {"O99": -1.23, "Si122": 3.15, "Mo144": 2.22, "Cl145": -0.79}, "moments_muB": {"cell": 1.0, "Mo144": 0.79}, "gap_eV": {"r²SCAN+rVV10": 1.01, "HSE06-D3(BJ)": 2.01}, "dipole_e_Å": -0.11}, {"state": "the surface without what leaves", "energy_eV": 0.44, "lengths_Å": {"Mo144–O99": 1.79}, "height_of_its_Mo_above_the_undisturbed_layer's_highest_heavy_atom_Å": -3.1, "bonded_neighbours_Å": {"O99": "Si79 1.66, Mo144 1.79", "Mo144": "O99 1.79, Cl147 2.24, Cl146 2.25, Cl148 2.32, Cl149 2.36"}, "bader_charges_e": {"O99": -1.25, "Mo144": 2.24}, "moments_muB": {"cell": 1.0, "Mo144": 0.78}, "gap_eV": {"r²SCAN+rVV10": 0.93, "HSE06-D3(BJ)": 1.79}, "dipole_e_Å": -0.29}], "notes_on_the_results": {"doubts": ["The search met a form of the layer that lies 0.41 eV below the one that it was given, and its energies count from that."]}}], "not_searched": ["The clean face's reaction MoCl₅ → MoCl₄* + Cl* wasn't searched here."], "rates": {"celsius": [250, 400, 550], "gas_pressure_Pa": 10, "log10_collisions_with_a_site_per_second": [4.1, 4.1, 4.0], "the_whole_molecule": {"vibrations": "estimated", "entropy_of_adsorption_J_per_mol_K_at_400_C_and_1_bar": -187, "desorption": {"log10_prefactor_per_second_at_400_C": 17.6, "arrhenius_activation_energy_eV_at_400_C": {"r²SCAN+rVV10": 1.17, "rev-vdW-DF2": 0.99, "optB88-vdW": 1.33, "HSE06-D3(BJ)": 1.32}, "log10_rate_constant_per_second": {"r²SCAN+rVV10": [6.3, 8.8, 10.4], "rev-vdW-DF2": [8.1, 10.3, 11.6], "optB88-vdW": [4.8, 7.7, 9.5], "HSE06-D3(BJ)": [4.8, 7.7, 9.5], "spread": [3.3, 2.6, 2.1]}}, "log10_share_of_sites_taken_if_it_did_not_react": {"r²SCAN+rVV10": [-2.1, -4.8, -6.4], "rev-vdW-DF2": [-4.0, -6.2, -7.5], "optB88-vdW": [-0.8, -3.6, -5.5], "HSE06-D3(BJ)": [-0.8, -3.6, -5.5], "spread": [3.2, 2.6, 2.0]}}, "reactions": [{"equation": "O–H* + MoCl₅ → O–MoCl₄* + HCl", "vibrations": "calculated and from the clean face and estimated", "over_its_transition_state_from_the_bound_molecule": {"log10_prefactor_per_second_at_400_C": 13.2, "arrhenius_activation_energy_eV_at_400_C": {"r²SCAN+rVV10": 1.23, "rev-vdW-DF2": 1.17, "optB88-vdW": 1.19, "HSE06-D3(BJ)": 1.31}, "log10_rate_constant_per_second": {"r²SCAN+rVV10": [1.4, 4.0, 5.7], "rev-vdW-DF2": [1.9, 4.4, 6.0], "optB88-vdW": [1.7, 4.3, 5.9], "HSE06-D3(BJ)": [0.6, 3.4, 5.2], "spread": [1.3, 1.0, 0.8]}}, "log10_reverse_rate_constant_per_second": {"r²SCAN+rVV10": [3.9, 5.5, 6.5], "rev-vdW-DF2": [3.7, 5.4, 6.4], "optB88-vdW": [3.6, 5.3, 6.3], "HSE06-D3(BJ)": [2.1, 4.1, 5.4], "spread": [1.8, 1.4, 1.1]}, "desorption_of_its_by_product": {"log10_prefactor_per_second_at_400_C": 14.3, "arrhenius_activation_energy_eV_at_400_C": {"r²SCAN+rVV10": 0.23, "rev-vdW-DF2": 0.21, "optB88-vdW": 0.28, "HSE06-D3(BJ)": 0.25}, "log10_rate_constant_per_second": {"r²SCAN+rVV10": [12.1, 12.6, 12.9], "rev-vdW-DF2": [12.2, 12.7, 13.0], "optB88-vdW": [11.6, 12.2, 12.6], "HSE06-D3(BJ)": [11.9, 12.4, 12.8], "spread": [0.6, 0.5, 0.4]}}, "log10_chance_that_a_colliding_molecule_reacts_before_it_leaves": {"r²SCAN+rVV10": [-4.9, -4.8, -4.7], "rev-vdW-DF2": [-6.2, -5.8, -5.6], "optB88-vdW": [-3.1, -3.4, -3.6], "HSE06-D3(BJ)": [-4.2, -4.3, -4.3], "spread": [3.1, 2.4, 2.0]}, "log10_rate_per_site_per_second_if_it_were_the_only_reaction": {"r²SCAN+rVV10": [-0.8, -0.7, -0.7], "rev-vdW-DF2": [-2.0, -1.7, -1.5], "optB88-vdW": [1.0, 0.7, 0.5], "HSE06-D3(BJ)": [-0.2, -0.2, -0.3], "spread": [3.0, 2.4, 2.0]}}, {"equation": "O–[C₈H₁₁O₂Si]* + MoCl₅ → O–MoCl₄* + [C₈H₁₁O₂Si]Cl, where the inhibitor's group is in square brackets", "vibrations": "estimated", "over_its_transition_state_from_the_bound_molecule": {"log10_prefactor_per_second_at_400_C": 13.2, "log10_rate_constant_per_second": {"r²SCAN+rVV10": [-11.4, -5.9, -2.4], "rev-vdW-DF2": [-10.1, -4.9, -1.6], "optB88-vdW": [-10.7, -5.3, -2.0], "HSE06-D3(BJ)": [-13.0, -7.1, -3.4], "spread": [2.9, 2.2, 1.8]}}, "log10_rate_per_site_per_second_if_it_were_the_only_reaction": {"r²SCAN+rVV10": [-13.5, -10.7, -8.8], "rev-vdW-DF2": [-14.1, -11.1, -9.2], "optB88-vdW": [-11.4, -9.0, -7.4], "HSE06-D3(BJ)": [-13.7, -10.8, -8.9], "spread": [2.7, 2.1, 1.8]}}]}}, "run_times": ["annealing of the layer with the learned potential PET-MAD and D3(BJ), 2 runs (143 to 164 atoms): 942 to 1,254 s each on 16 vCPUs (AMD EPYC).", "search for the precursor's poses on the layer with the learned potential PET-MAD and D3(BJ), 2 runs (149 to 170 atoms): 605 to 806 s each on 16 vCPUs (AMD EPYC, Intel Xeon).", "search for the precursor's reaction in the layer with the learned potential PET-MAD and D3(BJ), 4 runs (149 to 170 atoms): 2,314 to 3,349 s each on 16 vCPUs (AMD EPYC, Intel Xeon).", "r²SCAN+rVV10 relaxation of a molecule in the DFT code, with the learned potential PET-MAD choosing the steps, 3 runs (2 to 23 atoms): 15 to 104 s each on 8 vCPUs (AMD EPYC).", "r²SCAN+rVV10 single point of a molecule in the DFT code, with a search for lower electronic states, 3 runs (2 to 23 atoms): 16 to 88 s each on 8 vCPUs (AMD EPYC).", "r²SCAN+rVV10 relaxation, with the learned potential PET-MAD choosing the steps, 21 runs (126 to 170 atoms): 53 to 851 s each on 16 vCPUs (AMD EPYC, Intel Xeon).", "anneals by molecular dynamics, and relaxations with a learned potential, and not DFT, 6 runs (149 to 170 atoms): 123 to 203 s each on one shared H100.", "r²SCAN+rVV10 single point, with a search for lower electronic states, 16 runs (126 to 170 atoms): 77 to 392 s each on 16 vCPUs (AMD EPYC, Intel Xeon).", "r²SCAN+rVV10 search for a saddle in the DFT code, with the learned potential PET-MAD choosing the steps, 5 runs (149 to 170 atoms): 304 to 1,100 s each on 16 vCPUs (AMD EPYC, Intel Xeon).", "r²SCAN+rVV10 relaxation of a molecule in the DFT code, with the learned potential PET-MAD choosing the steps (23 atoms): 148 s on 16 vCPUs (Intel Xeon).", "r²SCAN+rVV10 single point of a molecule in the DFT code, with a search for lower electronic states (23 atoms): 57 s on 16 vCPUs (AMD EPYC).", "rev-vdW-DF2 single point, with a search for lower electronic states, 3 runs (143 to 164 atoms): 55 to 103 s each on 16 vCPUs (AMD EPYC, Intel Xeon).", "optB88-vdW single point, with a search for lower electronic states, 3 runs (143 to 164 atoms): 45 to 72 s each on 16 vCPUs (AMD EPYC).", "HSE06-D3(BJ) single point, with a search for lower electronic states, 3 runs (143 to 164 atoms): 292 to 791 s each on 16 vCPUs (Intel Xeon).", "rev-vdW-DF2 single point of a molecule in the DFT code, with a search for lower electronic states, 3 runs (2 to 23 atoms): 15 to 49 s each on 8 vCPUs (AMD EPYC).", "optB88-vdW single point of a molecule in the DFT code, with a search for lower electronic states, 3 runs (2 to 23 atoms): 11 to 50 s each on 8 vCPUs (AMD EPYC).", "HSE06-D3(BJ) single point of a molecule in the DFT code, with a search for lower electronic states (6 atoms): 16 s on one H200.", "HSE06-D3(BJ) single point of a molecule in the DFT code, with a search for lower electronic states (2 atoms): 14 s on 8 vCPUs (AMD EPYC).", "rev-vdW-DF2 single point of a molecule in the DFT code, with a search for lower electronic states (23 atoms): 52 s on 16 vCPUs (Intel Xeon).", "optB88-vdW single point of a molecule in the DFT code, with a search for lower electronic states (23 atoms): 51 s on 16 vCPUs (Intel Xeon).", "HSE06-D3(BJ) single point of a molecule in the DFT code, with a search for lower electronic states, 2 runs (23 atoms): 46 to 100 s each on 16 vCPUs (AMD EPYC, Intel Xeon).", "rev-vdW-DF2 single points on 6 structures in the DFT code, with a search for lower electronic states (170 atoms): 656 s on 16 vCPUs (AMD EPYC).", "optB88-vdW single points on 6 structures in the DFT code, with a search for lower electronic states (170 atoms): 1,626 s on 16 vCPUs (Intel Xeon).", "HSE06-D3(BJ) single points on 6 structures in the DFT code, with a search for lower electronic states (170 atoms): 5,328 s on 16 vCPUs (Intel Xeon).", "r²SCAN+rVV10 force constants by finite differences in the DFT code, 4 runs (143 to 170 atoms): 286 to 2,724 s each on 16 vCPUs (AMD EPYC, Intel Xeon).", "r²SCAN+rVV10 force constants by finite differences in the DFT code (6 atoms): 446 s on 8 vCPUs (AMD EPYC).", "rev-vdW-DF2 single points on 7 structures in the DFT code, with a search for lower electronic states (149 atoms): 1,723 s on 16 vCPUs (Intel Xeon).", "optB88-vdW single points on 7 structures in the DFT code, with a search for lower electronic states (149 atoms): 572 s on 16 vCPUs (AMD EPYC).", "HSE06-D3(BJ) single points on 7 structures in the DFT code, with a search for lower electronic states (149 atoms): 6,068 s on 16 vCPUs (Intel Xeon)."]}